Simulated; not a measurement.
{"step": "Ta(CH3)3Cl2* → Ta(CH3)3Cl* + Cl*", "covered_by": "H*, 24 in the cell, or 17.2 a nm²", "face": "Al₃Ta(110)", "about": "Part of a network of reactions for the thermal atomic layer deposition of Al3Ta on itself. The slab was cut from the crystal at rev-vdW-DF2's lattice (a = 3.846, c = 8.550 Å), and is 8.1 Å thick, with its lowest 57% of atoms held and Al outermost. In rev-vdW-DF2 it had the lowest surface energy of 23 endings of 9 low-index faces that aren't polar, each in its smallest cell, at chemical potentials midway between those of the film's equilibria with its two neighbouring solids. In rev-vdW-DF2's tests of this slab with Cl, CO and an adatom, a finer k-mesh than the energies' moved an energy of adsorption by up to 0.01 eV (0.7%), a wider cell (where the site was the same) by 0.01 eV (0.6%), and more held layers by 0.04 eV (2.3%), where the percentages are of those energies' mean size.", "method": "Plane-wave PAW DFT in our DFT code. rev-vdW-DF2 made the structures and vibrations, from starts that learned potentials proposed, and r²SCAN+rVV10, optB88-vdW and RPBE are single points on those structures. optB88-vdW is close kin to rev-vdW-DF2, so their agreement shows little. RPBE has no dispersion, so it binds large fragments too weakly, to the slab and to each other. A star marks what is adsorbed. Energies are electronic, with no zero-point energy unless they say so. PET-MAD ran with D3 dispersion. The slab is Al66Ta18, with its lowest 48 atoms held, in a cell of 1.40 nm² by 27.5 Å, with a dipole correction. Its k-mesh is 2×2 shifted for structures and 3×3 for energies, which are extrapolated from a Gaussian smearing of 0.2 eV. Each energy had a search for lower electronic states. rev-vdW-DF2's also tested for a magnet, and the other methods have spin only where it found one. In a bond or a structure the slab's atoms are marked (s) and the layer's (l), and z is from the slab's highest atom under the layer alone. Atoms count as bonded within 1.22 times the sum of their covalent radii plus 0.1 Å, and hollows of different stacking aren't told apart. Wavenumbers are with the slab held still, so by the reduced mass the stretch of a bond to one of its atoms is too low, by up to about half where that atom is much the lighter. The layer is held still too, so the stretch of a heavy atom's bond to one of its light atoms can be several times too low. The layer's copies are spectators, and whatever the equation names is added to them. Every structure has that same count, which stay whole on the slab but are arranged anew, and its energy is taken against the layer alone, as its own search arranged it, which needn't be the lowest way. What is added can squeeze the spectators into the rest of a small cell, which can cost more than on a wide face at this coverage. Only a metal atom that is added, bare or in a complex, may bond to spectators, and not if one of its ligands is their like. Any other bond to one counts as another species, and so as another step. Whether such a layer would form, or last at a process's temperature, isn't tested here. Each reactant and product is at its lowest found, in a cell of its own with the whole layer. But Ta(CH3)3Cl2* was sought by landing the free molecule, so a lower form may lie behind a barrier. A path may pass through such a form, and the values still count from the given one.", "the_layer_alone_in_rev-vdW-DF2": {"copies_by_their_bonds": {"H to 2 Al": 11, "H to 1 Al and 1 Ta": 6, "H to 1 Al": 3, "H to 2 Al and 1 Ta": 2, "H to 1 Ta": 2}, "copies_under_a_slab_atom": 1, "it_rebuilds_the_face": "It moves atoms of the slab by up to about 1.6 Å."}, "search": "The learned potential PET-MAD began 18 scans and 40 guesses with the bonds half made, tried tops in 64 further arrangements of the spectators, and refined the lowest. DFT tried 2 of its lowest paths, and a lower one may exist. Moves between sites, of the spectators too, are taken to be faster than the step.", "known_errors": ["Against 15 barriers of small molecules on Ru, Rh, Ir and NiAl, derived from measurements (three are those of functionals that match molecular beams, one of them RPBE), the mean absolute error was 0.41 eV (46% of the mean size) in rev-vdW-DF2, 0.50 (55%) in r²SCAN+rVV10, 0.35 (39%) in optB88-vdW and 0.16 (18%) in RPBE. On average rev-vdW-DF2 put the 7 from the gas 0.56 eV (77%) too low, the 5 splittings on the surface 0.29 eV (31%) too low and the 3 recombinations 0.28 eV (22%) too high. In rev-vdW-DF2, 29 differences between them of over 0.2 eV (0.87 on average) were 58% off, and 86% had the right sign. So rev-vdW-DF2 missed our pass mark (0.2 eV and 25%, with differences under 50% off and 85% right in sign). RPBE met it. Trends between faces are barely tested. No measured case had a halogen, a precursor or a large ligand, or was on Mo or a silicide.", "In all 26 whole reactions that were checked against tabulated enthalpies (of metal halides, carbonyls and RuO₄), all four methods put the way from the gaseous precursor to the film too far uphill, by a mean 1.6 to 1.9 eV a molecule (47% to 57% of the mean size). Their spread doesn't show this error, and how it's shared among the steps is unknown.", "That check is of clean faces. Among spectators only two values were checked, water's binding among O on Ru and CO's barrier to burning among O on Rh (with 0.44 of a layer, against the measured 0.5), and the mean absolute error was 0.18 eV (20% of the mean size) in rev-vdW-DF2, 0.33 (37%) in r²SCAN+rVV10, 0.18 (21%) in optB88-vdW and 0.27 (30%) in RPBE. These are too few for a pass.", "A lower arrangement may exist. A fragment that is no step's reactant has seldom had such a start.", "Of 161 random states and tops on covered faces, a search twice as long from another seed found one lower by over 0.1 eV for 29 (18%), by 1.12 eV at most, and only a higher one for 25. It found one for 1 of the 2 that had none.", "In 14 random cases with no spin in the narrower cells, VASP's r²SCAN+rVV10 gave the saddles' heights over their two ends within 0.008 eV of this program's on average (1.0% of their mean size), and 0.04 eV at worst."], "outcome": "The top is a saddle that was converged on DFT's forces, with a negative curvature along its mode. DFT relaxations from its two sides gave the structures before and after it. Those could stop at 0.05 eV/Å, so either may be a shelf and no true minimum.", "top_above_the_reactants_eV": {"covered": {"r²SCAN+rVV10": 1.0, "optB88-vdW": 0.8, "RPBE": 0.93}, "clean": {"rev-vdW-DF2": 0.26, "r²SCAN+rVV10": 0.36, "optB88-vdW": 0.23, "RPBE": 0.6}}, "top_above_the_free_molecule_eV": {"covered": {"r²SCAN+rVV10": 0.09, "optB88-vdW": 0.03, "RPBE": 1.42, "signs": "too near zero to tell"}, "clean": {"rev-vdW-DF2": -0.31, "r²SCAN+rVV10": -0.21, "optB88-vdW": -0.43}}, "rise_of_the_top_from_the_clean_face_eV": {"r²SCAN+rVV10": 0.29, "optB88-vdW": 0.46, "RPBE": 0.63, "signs": "agree"}, "rates": {"about": "By transition-state theory, at kT/h over the highest in free energy of the top and the two sides, with no tunnelling, diffusion or count of equivalent paths. Where two fragments meet, a constant is per site, and is to be multiplied by both coverages. The adsorbate's atoms vibrate harmonically on a rigid slab, with imaginary modes and those under 50 cm⁻¹ raised to that, which understates the entropy of what is loosely bound. They leave out the layer's own vibrations and the entropy of its arrangements. The products apart have no energy here, so no rise to them is counted.", "°C": [200, 300, 400], "forward": {"rev-vdW-DF2_zero_point_change_to_the_top_eV": -0.03, "rev-vdW-DF2_prefactor_over_the_top_at_300_°C_per_s": "7.5e+12", "log10_rate_constant_per_s": {"rev-vdW-DF2": [4.7, 6.2, 7.2], "r²SCAN+rVV10": [2.4, 4.3, 5.6], "optB88-vdW": [4.6, 6.1, 7.1], "RPBE": [3.2, 4.9, 6.2], "range": [2.3, 1.9, 1.6], "range_without_RPBE": [2.3, 1.9, 1.6]}}, "from_the_gas": {"about": "Of an ideal gas that is trapped at every collision, and then either leaves or takes this step, on 15 sites a nm². It assumes a free way to where the path begins, which may be a ready hole in the layer, so the real chance may be orders of magnitude lower.", "collisions_per_site_and_s_at_10_Pa": [4700.0, 4300.0, 3900.0], "log10_chance_per_collision_if_the_way_in_is_free": {"rev-vdW-DF2": [-7.3, -6.9, -6.7], "r²SCAN+rVV10": [-7.1, -6.8, -6.5], "optB88-vdW": [-6.5, -6.3, -6.1], "RPBE": [-21.3, -18.5, -16.5], "range": [14.8, 12.2, 10.4], "range_without_RPBE": [0.8, 0.6, 0.6]}}}, "in_rev-vdW-DF2": {"apart": {"Ta(CH3)3Cl2*": "Cl to 1 Al; Ta to a spectator's H"}, "along_the_path": {"before": {"eV_against_the_top_on_the_structures_mesh": -0.19, "parting_Ta1–Cl15_Å": 2.67, "bonded": "Cl to 1 Al; Ta to a spectator's H"}, "top": {"eV_against_the_top_on_the_structures_mesh": 0.0, "parting_Ta1–Cl15_Å": 3.21, "bonded": "Cl to 1 Al; Ta to a spectator's H"}, "after": {"eV_against_the_top_on_the_structures_mesh": -0.61, "parting_Ta1–Cl15_Å": 5.42, "bonded": "Cl to 2 Al; Ta to a spectator's H (×2)"}}, "at_the_top": {"bonds_to_the_slab_Å": {"Cl15–Al(s)": [2.26]}, "own_bonds_Å": {"Ta1–C2": 2.13, "Ta1–C6": 2.15, "Ta1–C10": 2.14, "Ta1–Cl14": 2.28}, "bader_charge_e": -0.3, "bader_charges_e": {"Ta1": 2.23, "C2": -0.46, "C6": -0.44, "C10": -0.45, "Cl14": -0.53, "Cl15": -0.81}, "work_function_eV": {"the_layer_alone": 4.42, "with_it": 4.14}, "wavenumbers_cm-1": "36i 32 50 61 71 86 94 106 114 147 160 178 192 215 239 245 247 375 447 472 494 514 542 559 595 601 723 1128 1138 1157 1347 1354 1361 1362 1368 1372 2880 2893 2921 2948 2960 2990 3037 3041 3065", "to_the_nearest_spectators_Å": ["Ta1–H(l) 1.87", "H13–H(l) 2.13", "H7–H(l) 2.13"], "structure_Å": "Ta1 0.00 0.00 2.57; C2 1.78 0.55 3.60; H3 2.60 0.89 2.96; H4 1.52 1.35 4.31; H5 2.12 -0.32 4.19; C6 0.69 -1.98 2.10; H7 1.48 -2.13 1.36; H8 1.01 -2.38 3.08; H9 -0.20 -2.57 1.79; C10 -0.29 1.98 1.79; H11 -1.38 2.07 1.65; H12 0.01 2.64 2.63; H13 0.21 2.31 0.87; Cl14 -1.35 -0.28 4.39; Cl15 -2.97 -0.31 1.38; Al(s) -3.00 -0.20 -0.88; H(l) -0.31 -0.26 0.75; H(l) 1.73 3.76 0.49; H(l) 0.69 -2.59 -0.56"}}, "notes": ["The two faces' tops are bound in unlike ways, so their difference includes a change of path.", "In RPBE the reactant lies above the free molecule at this structure, so barriers and rates from that state mean little there."], "doubts": ["The barrier to getting through the layer from the gas has no estimate here, and may be what limits this step."], "notes_on_the_results": {"doubts": ["Ta(CH3)3Cl2*, with the layer, moves an atom of the slab by about 1.59 Å, so it doesn't simply lie on the face as that was cut.", "The top, with the layer, moves an atom of the slab by about 1.95 Å, so it doesn't simply lie on the face as that was cut."]}, "run_times": ["a search for a fragment's layers with the learned potential PET-MAD (117 atoms): 1,854 s on 16 vCPUs (AMD EPYC).", "anneals by molecular dynamics, and relaxations with a learned potential, and not DFT (108 atoms): 93 s on one shared H100.", "relaxations with a learned potential, and not DFT (108 atoms): 1 s on one shared H100.", "rev-vdW-DF2 relaxation of a slab in our DFT code, 5 runs (108 atoms): 49 to 209 s each on 16 vCPUs (AMD EPYC, Intel Xeon).", "rev-vdW-DF2 single point on a slab in our DFT code, with a search for lower electronic states, 4 runs (108 to 123 atoms): 101 to 896 s each on 16 vCPUs (AMD EPYC, Intel Xeon).", "a search for a fragment's poses with the learned potential PET-MAD (99 atoms): 643 s on 16 vCPUs (AMD EPYC).", "a search for a step's saddles with the learned potential PET-MAD, 2 runs (99 to 123 atoms): 2,083 to 3,193 s each on 16 vCPUs (AMD EPYC, Intel Xeon).", "a search for a fragment's poses among spectators with the learned potential PET-MAD (123 atoms): 1,368 s on 16 vCPUs (Intel Xeon).", "rev-vdW-DF2 search for a saddle and its ends in our DFT code, with the learned potential PET-MAD choosing the steps (123 atoms): 1,852 s on 16 vCPUs (Intel Xeon).", "r²SCAN+rVV10 single point on a slab in our DFT code, with a search for lower electronic states, 2 runs (108 to 123 atoms): 330 to 442 s each on 16 vCPUs (Intel Xeon).", "optB88-vdW single point on a slab in our DFT code, with a search for lower electronic states, 2 runs (108 to 123 atoms): 63 to 209 s each on 16 vCPUs (Intel Xeon).", "RPBE single point on a slab in our DFT code, with a search for lower electronic states, 2 runs (108 to 123 atoms): 35 to 75 s each on 16 vCPUs (AMD EPYC, Intel Xeon).", "rev-vdW-DF2 force constants of an adsorbate by finite differences in our DFT code, 3 runs (123 atoms): 662 to 2,440 s each on 16 vCPUs (Intel Xeon)."]}